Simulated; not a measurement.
{"formula": "Th2O(AsO3)(AsO4)", "space_group": "Cm", "property": "relaxed structure and formation energy", "method": {"name": "r²SCAN", "program": "our DFT code", "known_error": "On oxides and halides in our tests, it missed measured formation enthalpies by 0.07 eV per atom and volumes by 1% on average. Its competing phases and elements may have used any of our builds. Put on one zero, their energies agreed within 0.13 meV per atom in nine of ten, but about one magnetic run in fifty ended in another state."}, "notes": ["A learned potential took the relaxation's first steps, and DFT finished it. No distortion of lower symmetry was looked for, except any that an order of spins or orbitals brings, so the crystal may be unstable against one.", "The values with spin–orbit coupling rest on a further run, with no atom moved. All the others leave it out. In our tests on ThN and ThTe, the coupling raised the formation energy by 0.01 eV per atom in our DFT code, but by 0.06 and 0.03 in VASP.", "The hull is built from a list of measured and predicted phases of these elements, in the same method. Most of those were relaxed by a learned potential and then loosely by DFT, which in a few left the potential's cell as it was.", "In our tests the cohesive energies of Th to Cm missed by up to 1 eV per atom.", "A label such as Th1 counts that element's sites, in the structure's order.", "The formation energy is relative to fcc Th, black As (not its usual form) and O₂ molecules.", "Our list of phases has no other structure of this formula, so none was compared.", "Thorium has no stable isotope, so this crystal is radioactive.", "The gap in r²SCAN is typically 20 to 30% too narrow, by our tests."], "structure": {"cell": {"a": 9.202, "b": 7.294, "c": 6.777, "beta": 126.01}, "sites": [["Th", "2a", 0, 0, 0], ["Th", "2a", 0.4809, 0, 0.7128], ["As", "2a", 0.5022, 0, 0.2326], ["As", "2a", 0.9577, 0, 0.4836], ["O", "2a", 0.1444, 0, 0.4648], ["O", "2a", 0.3226, 0, 0.2459], ["O", "2a", 0.6642, 0, 0.5329], ["O", "2a", 0.763, 0, 0.9843], ["O", "4b", 0.016, 0.1787, 0.7055], ["O", "4b", 0.4949, 0.1747, 0.0626]], "relaxed_in": "r²SCAN", "before_relaxation": {"source": "a calculated one from the Alexandria database", "space_group": "Cm", "cell": {"a": 9.311, "b": 7.362, "c": 6.826, "beta": 126.26}, "sites": [["Th", "2a", 0, 0, 0], ["Th", "2a", 0.4828, 0, 0.7152], ["As", "2a", 0.5008, 0, 0.2321], ["As", "2a", 0.9581, 0, 0.4826], ["O", "2a", 0.1468, 0, 0.4649], ["O", "2a", 0.3207, 0, 0.2469], ["O", "2a", 0.664, 0, 0.5373], ["O", "2a", 0.7655, 0, 0.9883], ["O", "4b", 0.0137, 0.1802, 0.7072], ["O", "4b", 0.4944, 0.1753, 0.0595]]}}, "values": {"formation_energy_eV_per_atom": -2.698, "energy_above_hull_meV_per_atom": 58, "cohesive_energy_eV_per_atom": 6.06, "band_gap_eV": 3.81, "gap_is_direct": false, "least_direct_gap_eV": 3.89, "density_g_per_cm3": 6.7, "volume_Å3_per_atom": 15.33, "magnetic_order": "none", "formation_energy_with_spin_orbit_eV_per_atom": -2.697, "band_gap_with_spin_orbit_eV": 3.79, "least_direct_gap_with_spin_orbit_eV": 3.85, "dimensions_of_bonding": 3, "is_polar": true, "nearest_neighbours_Å": {"As–O": 1.67, "Th–O": 2.12}, "neighbours": {"Th1": "8 O (1 at 2.12 and 7 at 2.40 to 2.84 Å)", "Th2": "8 O at 2.12 to 2.63 Å", "As1": "4 O (1 at 1.67, 2 at 1.69 and 1 at 1.71 Å) [AsO₄ tetrahedron, angles 98 to 119°]", "As2": "3 O (1 at 1.80 and 2 at 1.82 Å) [AsO₃ trigonal pyramid]", "O1, O2, O3 and O6": "1 As at 1.67 to 1.80 Å and 2 Th at 2.40 to 2.84 Å", "O4": "2 Th at 2.12 Å (138° apart)", "O5": "1 As at 1.82 Å and 2 Th at 2.37 and 2.46 Å"}, "shortest_distances_of_other_pairs_Å": {"Th–Th": 3.96}, "lowest_mixture_of_other_formulas": [{"formula": "Th4(As2O7)(AsO4)4", "space_group": "Pmc2_1", "share_of_atoms": 0.458, "formation_energy_eV_per_atom": -2.388, "structure_is_by_analogy": true}, {"formula": "ThO2", "space_group": "Fm-3m", "share_of_atoms": 0.333, "formation_energy_eV_per_atom": -4.194, "structure_is_from": "the Materials Project"}, {"formula": "As2O3", "space_group": "P2_1/c", "share_of_atoms": 0.208, "formation_energy_eV_per_atom": -1.265, "structure_is_from": "the Materials Project"}], "energy_above_that_mixture_meV_per_atom": 58}, "notes_on_the_results": {"notes": ["Through its 8 O, Th1 shares edges with 4 Th and 1 As, and corners with 5 As. Through its 8 O, Th2 shares edges with 4 Th and 2 As, and corners with 3 As. Through its 4 O, As1 shares edges with 2 Th, and corners with 4 Th. Through its 3 O, As2 shares an edge with 1 Th, and corners with 4 Th.", "No moments survive from a start with parallel spins.", "The band gap is indirect, from the zone-boundary point k = (0.5, 0.5, 0) to a point near k = (0.63, 0, −0.75). The least direct gap lies at a point near k = (0.45, 0.01, 0.17). Here k is in the reciprocal axes of the conventional cell."]}, "run_times": {"relaxation_and_ground_state": ["The learned potential PET-MAD, first guess at the structure, which DFT may not use (12 atoms): 13 s on 4 vCPUs (AMD EPYC).", "Our DFT code, r²SCAN single point, 3 runs (12 atoms): from 10 s (48 k-points, spin-polarised) to 35 s (245 k-points) on 4 vCPUs, summing to 55 s.", "Our DFT code, r²SCAN relaxation (12 atoms, 48 k-points, 9 steps): 36 s on 4 vCPUs (Intel Xeon).", "Our DFT code, r²SCAN single point with band energies (12 atoms, 48 k-points, bands at 117 k-points): 12 s on 16 vCPUs (Intel Xeon).", "Our DFT code, r²SCAN single point with band energies, 2 runs (12 atoms, 48 k-points): 16 s (bands at 87 k-points) and 19 s (bands at 30 k-points) on 4 vCPUs.", "Our DFT code, r²SCAN+SOC single point with band energies (12 atoms, 36 k-points, bands at 13 k-points): 15 s on 16 vCPUs (Intel Xeon).", "Together these used 16 vCPU-minutes."]}}